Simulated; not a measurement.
{"material": "amorphous Al₄₇Si₃₃Hf₂₀ oxide", "family": "amorphous high-κ oxides", "design": {"base": "Al", "second": "Hf", "second_percent": 20, "third": "Si", "third_percent": 33, "fourth": null, "fourth_percent": 0, "nitrogen": 0}, "nominal_atomic_percent": {"Al": 17.0, "Hf": 7.23, "O": 63.83, "Si": 11.93}, "method": "One cell of this glass, which learned potentials quenched from the melt and DFT then relaxed. One cell's values scatter about the glass's. Springs kept the hot anions from pairing. So fast a quench leaves more disorder than a real glass has, and the composition may really crystallise or unmix. VASP then calculated the cells in r²SCAN+rVV10 at one k-point, without spin. A cell counts as relaxed if no force is over 0.15 eV/Å. A learned potential proposes how the ions follow a strain or a field, and directions in which it slides are pinned. That can leave one cell's modulus a fifth too high. The moduli are Voigt's averages, an upper bound. Neighbours are counted within 1.32 times the cation's usual distance to its three nearest anions, and their means are over the cations. The mean bond length averages each kind of bond's median. The formation energy is from the elements' crystals and molecules, whose runs had their own cutoff and k-meshes, with no correction. The electrons' responses are plain r²SCAN's. The spectrum is of independent electrons on a finer mesh, with the empty bands raised by HSE06's shift. Tauc's line is fitted where α is 30,000 to 200,000 per cm, and no gap is given where it ends well below the cells' lowest transitions. The index is at 633 nm, from ε∞ in a finite field, with that spectrum's dispersion.", "check_against_measurements": {"summary": "Against measurements on dense films and bulk glasses of oxides and oxynitrides, this method's mean error, and its root-mean-square error in a change, were: density 1% low and 5% (45 cases); Young's modulus 18% low and 21% (29 cases); index 1% high and 3% (34 cases); dielectric constant κ 3% low and 37% (76 cases); Tauc gap 13% low and 23% (31 cases, and 1 with no value). Over amorphous materials of all sorts, they were 1% high and 2% for 50 bond lengths, and 1% high and 13% for 53 coordination numbers. No formation energy or thermal conductivity was compared.", "properties": {"density": {"bar": "met", "least_change_taken_as_resolved": "12%"}, "Young's modulus": {"bar": "missed, with an error in a change of 21% (23% among films), against a bar of 11% and 64% for predicting no change", "least_change_taken_as_resolved": "26%"}, "refractive index": {"bar": "missed, with an error in a change of 4.1% among films, against a bar of 3.5% and 19% for predicting no change", "least_change_taken_as_resolved": "7%"}, "dielectric constant κ": {"bar": "missed, with an error in a change of 37% (45% among films), against a bar of 15% and 90% for predicting no change", "least_change_taken_as_resolved": "57%"}, "Tauc gap": {"bar": "missed, with an error in a change of 23%, against a bar of 9% and 39% for predicting no change", "least_change_taken_as_resolved": "26%"}, "mean bond length": {"bar": "missed, with an error in a change of 2.7% among films, against a bar of 2% and 22% for predicting no change", "least_change_taken_as_resolved": "4%"}, "mean coordination number": {"bar": "missed, with an error in a change of 13% (15% among films), against a bar of 10% and 69% for predicting no change", "least_change_taken_as_resolved": "17%"}}}, "atoms_in_the_cell": {"Al": 16, "Hf": 7, "O": 62, "Si": 12}, "density_g_per_cm3": 4.244, "youngs_modulus_gpa": 86.48, "mean_coordination": 4.6, "mean_bond_length_angstrom": 1.828, "formation_energy_ev_per_atom": -3.183, "static_dielectric_constant": 10.189, "refractive_index": 1.704, "tauc_gap_ev": 6.227, "bulk_modulus_gpa": 63.694, "shear_modulus_gpa": 33.948, "electronic_dielectric_constant": 2.853, "hse06_gap_between_levels_at_gamma_ev": 5.088, "failures": [], "structure_from_the_learned_potential": {"cubic_cell_side_angstrom": 10.586, "positions_angstrom": {"Al": [[5.143, 1.719, 7.054], [8.527, 7.992, 7.214], [4.606, 4.882, 6.948], [8.874, 9.587, 0.347], [8.247, 4.594, 1.476], [1.252, 6.357, 3.295], [3.167, 5.225, 10.065], [2.617, 4.13, 4.629], [6.745, 0.945, 4.293], [5.564, 1.61, 2.038], [1.989, 0.204, 7.063], [5.411, 5.586, 1.619], [5.69, 8.282, 6.609], [3.522, 2.677, 0.403], [0.441, 2.511, 5.571], [6.441, 8.383, 0.479]], "Hf": [[0.125, 4.045, 10.36], [8.542, 8.795, 3.424], [4.296, 0.028, 9.384], [3.602, 7.838, 1.219], [6.289, 3.382, 9.576], [3.104, 7.897, 8.008], [1.175, 0.328, 10.49]], "O": [[9.883, 8.433, 6.256], [6.61, 4.502, 0.83], [7.293, 9.304, 7.314], [1.416, 6.694, 6.972], [10.573, 2.224, 9.657], [2.822, 1.351, 10.063], [5.194, 1.692, 0.249], [5.364, 3.399, 7.676], [0.908, 7.584, 4.471], [9.366, 3.196, 1.268], [3.094, 0.311, 3.859], [1.191, 1.0, 5.802], [3.62, 0.917, 7.458], [6.472, 4.875, 5.408], [0.497, 4.846, 8.603], [1.942, 9.013, 6.588], [2.031, 3.98, 0.226], [8.754, 0.694, 8.171], [10.308, 8.933, 2.549], [7.185, 7.115, 6.404], [5.187, 4.951, 3.164], [1.433, 1.251, 1.752], [3.031, 4.912, 7.99], [6.196, 1.246, 5.857], [1.443, 7.091, 1.664], [7.006, 7.101, 10.052], [7.484, 9.754, 9.857], [4.793, 8.981, 8.022], [7.418, 4.838, 8.816], [9.113, 5.502, 0.149], [9.55, 0.569, 0.678], [7.563, 7.168, 3.954], [2.576, 9.59, 9.1], [2.644, 5.574, 3.812], [5.514, 0.115, 3.144], [1.458, 4.14, 6.045], [0.697, 0.382, 8.348], [1.93, 2.688, 3.969], [8.039, 4.626, 3.179], [4.241, 3.905, 5.38], [5.619, 7.319, 1.62], [7.808, 8.905, 1.562], [7.834, 2.26, 10.082], [4.857, 9.233, 0.204], [10.488, 5.29, 3.048], [2.883, 6.959, 9.709], [3.77, 2.248, 2.158], [3.733, 8.556, 3.021], [8.072, 10.415, 4.264], [4.604, 6.704, 6.933], [9.057, 5.486, 5.345], [6.028, 2.571, 3.682], [10.436, 8.851, 10.582], [4.981, 9.18, 5.238], [6.05, 0.882, 8.454], [2.03, 9.399, 1.05], [9.84, 3.068, 4.432], [10.127, 2.645, 7.096], [7.376, 1.452, 1.942], [3.775, 5.807, 1.058], [4.393, 3.948, 10.08], [9.06, 7.012, 8.508]], "Si": [[9.441, 4.54, 4.021], [8.129, 6.134, 9.474], [4.309, 9.774, 3.883], [5.589, 4.001, 4.321], [10.128, 1.54, 8.195], [0.707, 8.499, 1.369], [1.501, 5.079, 7.383], [8.516, 1.825, 0.886], [2.465, 1.53, 2.968], [0.809, 7.958, 5.985], [7.385, 10.514, 8.402], [7.56, 6.095, 5.164]]}}, "structure_relaxed_by_dft": {"cubic_cell_side_angstrom": 10.561, "positions_angstrom": {"Al": [[5.139, 1.712, 7.026], [8.499, 7.981, 7.208], [4.591, 4.868, 6.932], [8.88, 9.544, 0.403], [8.215, 4.588, 1.47], [1.241, 6.346, 3.277], [3.15, 5.222, 10.044], [2.608, 4.122, 4.624], [6.744, 0.93, 4.271], [5.552, 1.596, 2.029], [1.991, 0.195, 7.053], [5.395, 5.569, 1.631], [5.677, 8.254, 6.616], [3.513, 2.677, 0.397], [0.437, 2.499, 5.539], [6.452, 8.385, 0.515]], "Hf": [[0.119, 4.045, 10.352], [8.635, 8.756, 3.486], [4.287, 0.031, 9.366], [3.615, 7.822, 1.21], [6.269, 3.374, 9.545], [3.086, 7.88, 7.98], [1.162, 0.338, 10.447]], "O": [[9.83, 8.436, 6.215], [6.58, 4.486, 0.828], [7.259, 9.27, 7.337], [1.377, 6.677, 6.931], [10.543, 2.243, 9.618], [2.809, 1.357, 10.03], [5.182, 1.694, 0.244], [5.349, 3.388, 7.654], [0.809, 7.577, 4.424], [9.336, 3.193, 1.262], [3.089, 0.311, 3.855], [1.184, 0.992, 5.796], [3.619, 0.912, 7.428], [6.455, 4.855, 5.406], [0.469, 4.832, 8.585], [1.932, 8.987, 6.54], [2.023, 3.969, 0.232], [8.738, 0.674, 8.151], [10.331, 8.99, 2.488], [7.168, 7.091, 6.404], [5.153, 4.928, 3.166], [1.42, 1.24, 1.746], [3.004, 4.916, 7.965], [6.209, 1.25, 5.84], [1.447, 7.07, 1.651], [6.992, 7.114, 10.024], [7.476, 9.746, 9.892], [4.78, 8.952, 8.025], [7.397, 4.84, 8.792], [9.085, 5.507, 0.16], [9.548, 0.572, 0.655], [7.586, 7.148, 3.956], [2.553, 9.583, 9.032], [2.624, 5.594, 3.856], [5.503, 0.1, 3.138], [1.436, 4.118, 6.026], [0.695, 0.399, 8.323], [1.917, 2.688, 3.958], [8.005, 4.609, 3.173], [4.225, 3.876, 5.374], [5.615, 7.299, 1.628], [7.833, 8.844, 1.621], [7.819, 2.255, 10.044], [4.861, 9.224, 0.219], [10.455, 5.276, 3.024], [2.872, 6.954, 9.694], [3.76, 2.237, 2.151], [3.702, 8.523, 3.028], [8.075, 10.38, 4.254], [4.593, 6.684, 6.922], [9.047, 5.443, 5.343], [6.017, 2.552, 3.663], [10.429, 8.819, 10.523], [4.964, 9.15, 5.246], [6.033, 0.879, 8.442], [2.068, 9.38, 1.001], [9.807, 3.03, 4.391], [10.069, 2.648, 7.05], [7.362, 1.43, 1.932], [3.764, 5.788, 1.059], [4.375, 3.944, 10.035], [9.063, 7.001, 8.489]], "Si": [[9.414, 4.511, 4.003], [8.113, 6.136, 9.452], [4.298, 9.738, 3.886], [5.576, 3.976, 4.316], [10.093, 1.552, 8.16], [0.743, 8.486, 1.326], [1.469, 5.066, 7.36], [8.5, 1.813, 0.875], [2.453, 1.523, 2.959], [0.786, 7.946, 5.953], [7.369, 10.485, 8.422], [7.552, 6.07, 5.164]]}}, "run_times": ["melt and quench on the learned potential PET-MAD-S 1.6 (with VASP's single points, to correct its pressure), 6 runs (97 to 102 atoms): 6,058 to 8,103 s each on 4 vCPUs (AMD EPYC).", "r²SCAN+rVV10 relaxation in VASP, 6 runs (97 to 102 atoms): 313 to 1,205 s each on 16 vCPUs (AMD EPYC).", "r²SCAN response to a field in VASP, 4 runs (97 to 102 atoms): 813 to 1,339 s each on 16 vCPUs (AMD EPYC, Intel Xeon).", "r²SCAN+rVV10 force constants in VASP, 4 runs (97 to 102 atoms): 435 to 781 s each on 16 vCPUs (AMD EPYC, Intel Xeon).", "r²SCAN+rVV10 elastic constants in VASP, 6 runs (97 to 102 atoms): 674 to 1,127 s each on 16 vCPUs (AMD EPYC, Intel Xeon).", "HSE06 levels in VASP, 4 runs (97 to 102 atoms): 98 to 212 s each on 16 vCPUs (AMD EPYC, Intel Xeon).", "r²SCAN optical spectrum in VASP, 4 runs (97 to 102 atoms): 315 to 768 s each on 16 vCPUs (AMD EPYC, Intel Xeon)."]}